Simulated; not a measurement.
{"formula": "CaZr2Ir3", "space_group": "P4/mmm", "property": "electric field gradients and quadrupole couplings", "method": {"name": "r²SCAN", "program": "dft", "known_error": "In our tests on 74 crystals, 83 quadrupole couplings of various elements lay typically 10% from the measured ones, and within 25% four times in five, though small ones can be far off."}, "notes": ["Spin–orbit coupling is left out, which can move the gradients at and beside Ir. In our tests it moved some heavy elements' by next to nothing, and Bi's in Bi₂Se₃ by over half."], "caution": "Some of these results are doubtful; see the notes after them.", "values": {"sites": null}, "structure": {"cell": {"a": 3.257, "c": 10.62}, "sites": [["Ca", "1a", 0, 0, 0], ["Zr", "2g", 0, 0, 0.337], ["Ir", "1d", 0.5, 0.5, 0.5], ["Ir", "2h", 0.5, 0.5, 0.1995]], "relaxed_in": "r²SCAN", "starting_structure": "a calculated one from the Alexandria database"}, "ground_state": {"method": "r²SCAN", "program": "dft", "energy_above_hull_meV_per_atom": 18, "magnetic_order": "none"}, "notes_on_the_results": {"notes": ["The gradients are for atoms at rest. Vzz is the tensor's principal value of largest size, in 10²¹ V/m², and η its asymmetry. C_Q is the size of eQVzz/h, for ¹⁹¹Ir, which has spin 3/2 and Q = +816 mb (Stone, IAEA, INDC(NDS)-0833, 2021). A site's number counts its element's sites in the structure's order. None is given as a value, since a gradient at Ir didn't settle.", "At Ir1, Vzz = −3.07 along c (towards a neighbouring Ir) and η = 0, so ¹⁹¹Ir has C_Q = 60.5 MHz and its NQR line at 30.3 MHz. A coarser mesh of k-points changes it by 11%.", "The gradient at Ir2 didn't settle, since its Vzz of about +0.03 changes by 0.32 on a coarser mesh of k-points.", "By Löwdin's projections, Ir1's d orbitals hold 8.07 electrons, and dxy + dx²−y² − (dxz + dyz)/2 − dz² is −0.04, with z along the axis of Vzz. These counts move charge from anions to cations, so they compare only between sites with like neighbours, and to about 0.03 electron. A positive imbalance makes Vzz more positive, but uneven p orbitals, which aren't counted, often outweigh it.", "Vzz at other sites: Ca −2.34, Zr +0.18. Vzz at Zr is unsure, since it changes much with the k-points.", "At another element's site that isn't called unsure, a coarser mesh of k-points may change the gradient by up to a quarter, or by 0.04 × 10²¹ V/m² where it is small."]}, "run_times": {"this_property": ["r²SCAN single point with electric field gradients (6 atoms, 3,380 k-points, 800 eV cutoff): 37 s on 16 vCPUs (AMD EPYC).", "r²SCAN single point with electric field gradients (6 atoms, 1,568 k-points, 800 eV cutoff): 59 s on 4 vCPUs (AMD EPYC).", "r²SCAN single point (6 atoms, 768 k-points): 14 s on 4 vCPUs (AMD EPYC).", "Together these used 15 vCPU-minutes."]}}